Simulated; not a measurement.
{"formula": "Ca2NiAg", "space_group": "Amm2", "property": "plasma frequency and Fermi velocity", "method": {"name": "r²SCAN", "program": "The DFT code and BoltzTraP2 26.3.1", "known_error": "In our tests on 28 metals, its plasma frequencies missed the measured ones by 13% in the median and were mostly too high, most of all in the magnets Fe and FeSn, at 1.7 and 2.6 times the measured."}, "notes": ["BoltzTraP2 interpolated the bands from 342 irreducible k-points. The sums over the Fermi surface are at 300 K, without spin–orbit coupling. The plasma frequency is Drude's, unscreened. All electrons are taken to have one mean free path λ, which isn't calculated. Correlations that make electrons heavier are left out."], "structure": {"cell": {"a": 4.299, "b": 4.131, "c": 10.849}, "sites": [["Ca", "2a", 0, 0, 0], ["Ca", "2b", 0.5, 0, 0.2851], ["Ni", "2a", 0, 0, 0.7094], ["Ag", "2b", 0.5, 0, 0.579]], "relaxed_in": "r²SCAN", "starting_structure": "a calculated one from the Alexandria database"}, "values": {"plasma_frequency_eV": 3.97, "rms_fermi_velocity_1e5_m_per_s": 5.9, "resistivity_times_mean_free_path_1e-16_ohm_m2": 19.3, "lowest_plasma_frequency_eV": 3.17, "highest_plasma_frequency_eV": 4.94, "resistivity_times_mean_free_path_along_best_axis_1e-16_ohm_m2": 12.9, "resistivity_times_mean_free_path_along_worst_axis_1e-16_ohm_m2": 30.9}, "ground_state": {"method": "r²SCAN", "program": "dft", "energy_above_hull_meV_per_atom": 89, "magnetic_order": "none"}, "notes_on_the_results": {"notes": ["The plasma frequency is 4.94 eV along a, 3.59 along b and 3.17 along c, with a root mean square of 3.97. On their own k-mesh, these sums have 0.42 states per eV and atom at the Fermi level.", "The resistivity times λ is 12.9 × 10⁻¹⁶ Ω m² along a, 22.0 along b and 30.9 along c, with a harmonic mean of 19.3."]}, "run_times": {"this_property": ["r²SCAN single point with band energies, 3 runs (4 atoms, 480 k-points): from 17 s (bands at 150 k-points) to 25 s (bands at 320 k-points) on 4 vCPUs, summing to 66 s.", "BoltzTraP2, band interpolation and Boltzmann transport, 2 runs (4 atoms, 3 bands): 6 s (150 irreducible k-points) and 7 s (342 irreducible k-points) on 4 vCPUs (AMD EPYC).", "Together these used 5.3 vCPU-minutes."]}}